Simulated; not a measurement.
{"material": "amorphous SiO₂/largely crystalline HfO₂ with an oxide layer of 75% Sr and 25% Pr", "family": "dipole layers between amorphous silica and largely crystalline hafnia", "design": {"dopant": "Sr", "codopant": "Pr", "share": 25}, "added_cations_1e14_per_cm2": {"Pr": 1.81, "Sr": 5.44}, "method": "Learned potentials made this structure. NEP89 quenched the two films, and PET-MAD relaxed them, and then, with every mass set to 25 u, melted the middle of the stack at 5000 K, held it at 3200 K for 4.5 ps, cooled it to 1400 K in 9 ps and then to 100 K, and relaxed it. r²SCAN in our DFT code at 500 eV (PAW, Γ point, dipole correction) then relaxed it for up to 12 steps, towards 0.12 eV/Å. Atoms tagged 0 stayed where the potentials put them, and those tagged 2 moved as one body. The undoped stacks' and crystalline oxides' values were calculated beforehand in our DFT code, with the same PAW files. A threshold shift is the vacuum step of a blank, which is the same stack with a layer of HfO₂, less this stack's. The learned potential is poor for open 4f shells, so it melted La in place of Pr, and only the DFT relaxation tells the two apart. There Pr is trivalent, with its 4f electrons held in the core, so their levels are left out of the gap.", "check_against_measurements": "This method missed its check: for six elements, differences between mean shifts were 0.32 V off, where 0.25 was allowed and predicting no change gives 0.44. That supports a large change's direction, and not its size. The other quantities are unchecked. No measured shift was compared for Pr. Measured with Sr alone, in other stacks: the most negative of five caps of unknown dose (Kirsch et al., Applied Physics Letters, 2008), whose shifts were 0.25 to 0.6 V in size (Sivasubramani et al., VLSI Symposium 2007).", "limits": "There is no silicon channel, gate metal or fixed charge, and the layer was put at the interface by hand. The potentials have no explicit long-range electrostatics. PET-MAD's energies favour large dipoles more than r²SCAN's do, so it probably exaggerates differences between layers. The slab's free faces can set its gap. The melt's height is fixed by an assumed volume for each oxide, which the added thickness mostly repeats.", "note": "This is one small glass. Its step scatters from glass to glass by 0.6 to 1.2 V, depending on the layer, so only the mean of many is a prediction. A state's shares are as our DFT code divides it among the atoms, and another division would give other shares.", "caution": "Some of these results are doubtful; see the notes after them.", "zero_of_the_shifts": "The blank only adds HfO₂ to HfO₂, which should shift nothing, yet its vacuum step lies 0.26 ± 0.05 V from that of the stack with no layer, for an unknown cause. So the zero of these shifts is unsure by about that much, and those from the blank were mostly more negative than the measured ones.", "threshold_shift_of_all_cells_V": {"mean": -0.888, "standard_error": 0.077, "cells": 127, "mean_from_the_stack_with_no_layer": -0.621}, "r2SCAN": {"vacuum_step_hafnia_less_silica_eV": -0.764, "slab_gap_eV": 4.044, "highest_filled_state_shares": {"O": 0.93, "Si": 0.0, "Hf": 0.05, "Sr": 0.02, "Pr": 0.0}, "lowest_empty_state_shares": {"O": 0.39, "Si": 0.0, "Hf": 0.61, "Sr": 0.0, "Pr": 0.0}, "threshold_shift_V": -1.159, "largest_force_left_eV_per_angstrom": 0.101, "dopants": {"Pr": {"effective_coordination_number": 4.66, "oxygen_bond_angstrom": 2.37, "share_of_its_oxygens_on_Si": 0.67, "share_of_its_oxygens_on_Hf": 0.44}, "Sr": {"effective_coordination_number": 4.48, "oxygen_bond_angstrom": 2.464, "share_of_its_oxygens_on_Si": 0.7, "share_of_its_oxygens_on_Hf": 0.35}}, "Si_O_Si_bridges": 41, "oxygens_on_one_Si": 14, "O_O_bonds": 0}, "structure_from_the_learned_potentials": {"cell_angstrom": [10.5, 10.5, 29.0], "elements": "O O O O O Si O Si O O O O Si O Si O Si O Si O O O O Si O Si Si Si O Si O O O Si O Si Si O Si Si O O Si O O Si O Si O O O O O O O Si Si O O O O Si O O O O O O Si O O Si O O O O Hf O Hf Hf Hf Hf O O O O O O O Hf O O O O O O Hf O Hf Hf O O O O O O Hf O O O O Hf O Hf O O O Hf O Hf O O O O Hf O O O O O Hf Hf Hf O O Hf Hf O O Hf O Hf Hf Hf Sr Sr Pr O O Sr Pr O Sr O O O Sr O O Sr O", "tags": "11101000101010011001111111101001000111111101001000110011101000000100001011211122222121222121112122121111212211212121222222112212221211111211211211111111111111111", "positions_angstrom": [[5.273, 0.937, 10.508], [2.508, 7.703, 9.738], [5.433, 4.734, 11.812], [7.817, 4.798, 7.88], [6.987, 6.061, 13.737], [1.522, 1.25, 6.13], [5.402, 3.393, 7.623], [4.64, 0.647, 6.261], [7.487, 9.988, 13.829], [2.52, 8.545, 5.309], [4.097, 4.494, 9.696], [1.077, 5.396, 6.61], [4.997, 10.454, 9.291], [9.558, 6.74, 7.841], [8.636, 4.002, 6.724], [9.269, 1.196, 9.153], [1.885, 6.676, 10.771], [3.071, 0.876, 6.015], [10.462, 2.067, 8.483], [3.128, 8.062, 16.752], [1.317, 5.422, 9.936], [5.986, 9.124, 9.324], [1.348, 1.68, 12.914], [6.026, 4.787, 13.434], [8.726, 0.252, 11.546], [0.457, 7.974, 13.149], [4.541, 8.875, 16.609], [1.106, 8.886, 6.027], [7.54, 6.857, 9.483], [4.436, 5.568, 5.628], [0.708, 10.421, 5.567], [0.626, 2.935, 9.672], [4.964, 9.688, 5.627], [10.241, 6.297, 6.422], [1.336, 2.779, 5.524], [8.215, 9.505, 12.504], [3.899, 4.696, 11.308], [0.582, 10.127, 10.335], [1.589, 3.25, 12.835], [9.558, 10.384, 10.12], [3.138, 6.112, 11.676], [9.288, 4.899, 9.988], [2.011, 4.146, 6.156], [0.574, 6.774, 14.2], [1.316, 8.785, 7.653], [4.153, 4.334, 8.108], [0.361, 4.041, 12.007], [5.995, 3.208, 6.099], [0.04, 7.7, 5.644], [4.352, 5.691, 7.249], [4.705, 4.958, 14.334], [9.437, 8.584, 13.095], [7.597, 3.036, 5.993], [9.241, 5.176, 5.755], [3.372, 10.018, 9.369], [0.255, 4.31, 10.423], [7.331, 8.418, 9.925], [9.753, 3.099, 7.465], [7.287, 8.541, 11.557], [5.626, 4.54, 5.234], [3.855, 8.33, 7.548], [4.02, 8.399, 5.918], [4.667, 7.1, 5.182], [5.421, 1.825, 5.495], [1.115, 1.322, 7.674], [0.746, 7.346, 11.653], [2.792, 3.655, 7.509], [5.012, 0.698, 7.845], [2.661, 8.774, 8.571], [3.067, 4.83, 5.114], [1.656, 3.882, 14.297], [8.626, 5.834, 8.81], [3.888, 2.448, 18.419], [5.803, 3.136, 19.829], [2.246, 2.062, 23.884], [2.14, 5.636, 16.34], [4.195, 9.538, 19.736], [7.422, 5.888, 18.43], [7.496, 8.46, 23.457], [2.244, 5.873, 22.362], [0.495, 8.461, 23.46], [0.496, 3.209, 23.46], [7.496, 6.986, 22.069], [9.238, 0.396, 20.269], [0.495, 9.711, 21.875], [0.326, 5.486, 18.111], [0.496, 1.738, 22.07], [5.746, 7.315, 23.884], [0.496, 4.461, 21.877], [5.543, 6.733, 18.742], [9.243, 9.754, 23.831], [3.7, 7.705, 19.249], [2.213, 5.547, 20.073], [9.031, 6.972, 16.452], [9.244, 2.062, 23.883], [5.545, 2.11, 16.324], [3.996, 8.459, 23.461], [7.494, 1.737, 22.069], [5.852, 1.78, 18.172], [5.745, 5.873, 22.362], [4.111, 5.302, 18.192], [9.233, 3.117, 19.823], [5.695, 5.555, 20.342], [4.587, 10.088, 17.772], [2.245, 7.313, 23.886], [6.044, 8.421, 19.78], [5.744, 0.624, 22.359], [9.245, 7.313, 23.885], [5.7, 0.447, 20.17], [8.952, 8.526, 19.384], [3.993, 4.459, 21.878], [0.303, 9.584, 19.683], [7.495, 9.71, 21.874], [2.293, 6.603, 18.105], [3.993, 9.709, 21.876], [2.117, 2.971, 20.049], [2.243, 9.754, 23.834], [2.244, 0.624, 22.36], [0.496, 6.988, 22.07], [9.245, 0.625, 22.358], [5.745, 2.064, 23.884], [5.744, 4.505, 23.836], [7.542, 0.446, 18.082], [9.295, 5.657, 20.23], [7.495, 3.209, 23.46], [3.995, 1.737, 22.071], [2.337, 1.457, 16.451], [3.995, 6.986, 22.073], [7.493, 4.46, 21.876], [2.242, 4.504, 23.837], [7.518, 4.258, 19.718], [9.246, 5.874, 22.361], [7.488, 9.846, 19.767], [0.272, 0.311, 18.133], [7.516, 3.052, 17.996], [2.013, 1.585, 18.331], [3.914, 4.016, 19.801], [9.245, 4.503, 23.833], [2.292, 10.488, 19.906], [9.218, 1.85, 18.032], [5.746, 9.755, 23.833], [0.482, 4.204, 19.746], [9.321, 6.814, 18.408], [3.995, 3.209, 23.461], [2.452, 0.062, 11.651], [3.624, 3.538, 15.961], [7.242, 7.815, 15.078], [0.541, 2.937, 18.043], [4.915, 9.046, 15.062], [0.755, 0.597, 15.047], [0.103, 5.045, 15.632], [6.842, 3.374, 13.352], [3.138, 6.972, 14.5], [5.796, 7.823, 17.033], [2.979, 3.508, 11.918], [0.803, 7.918, 18.71], [6.849, 2.608, 11.028], [9.386, 1.914, 16.079], [1.552, 9.108, 13.479], [7.292, 1.656, 14.938], [8.667, 9.199, 9.439]]}, "structure_after_r2SCAN": {"cell_angstrom": [10.5, 10.5, 29.0], "elements": "O O O O O Si O Si O O O O Si O Si O Si O Si O O O O Si O Si Si Si O Si O O O Si O Si Si O Si Si O O Si O O Si O Si O O O O O O O Si Si O O O O Si O O O O O O Si O O Si O O O O Hf O Hf Hf Hf Hf O O O O O O O Hf O O O O O O Hf O Hf Hf O O O O O O Hf O O O O Hf O Hf O O O Hf O Hf O O O O Hf O O O O O Hf Hf Hf O O Hf Hf O O Hf O Hf Hf Hf Sr Sr Pr O O Sr Pr O Sr O O O Sr O O Sr O", "tags": "11101000101010011001111111101001000111111101001000110011101000000100001011211122222121222121112122121111212211212121222222112212221211111211211211111111111111111", "positions_angstrom": [[5.284, 0.91, 10.508], [2.551, 7.686, 9.727], [5.462, 4.66, 11.793], [7.817, 4.798, 7.88], [7.064, 5.955, 13.669], [1.522, 1.25, 6.13], [5.402, 3.393, 7.623], [4.64, 0.647, 6.261], [7.526, 9.861, 13.849], [2.52, 8.545, 5.309], [4.106, 4.47, 9.691], [1.077, 5.396, 6.61], [4.996, 10.442, 9.286], [9.558, 6.74, 7.841], [8.636, 4.002, 6.724], [9.273, 1.193, 9.16], [1.929, 6.636, 10.738], [3.071, 0.876, 6.015], [10.462, 2.067, 8.483], [3.136, 7.959, 16.715], [1.367, 5.392, 9.882], [5.976, 9.11, 9.302], [1.32, 1.651, 12.895], [6.073, 4.707, 13.409], [8.732, 0.206, 11.55], [0.493, 7.91, 13.098], [4.554, 8.748, 16.56], [1.106, 8.886, 6.027], [7.536, 6.851, 9.476], [4.436, 5.568, 5.628], [0.708, 10.421, 5.567], [0.63, 2.928, 9.664], [4.964, 9.688, 5.627], [10.241, 6.297, 6.422], [1.336, 2.779, 5.524], [8.238, 9.436, 12.494], [3.926, 4.643, 11.307], [0.586, 10.109, 10.305], [1.593, 3.216, 12.812], [9.559, 10.366, 10.115], [3.172, 6.07, 11.657], [9.322, 4.911, 9.969], [2.011, 4.146, 6.156], [0.608, 6.722, 14.155], [1.316, 8.785, 7.653], [4.153, 4.334, 8.108], [0.389, 4.035, 11.98], [5.995, 3.208, 6.099], [0.04, 7.7, 5.644], [4.352, 5.691, 7.249], [4.754, 4.888, 14.307], [9.474, 8.513, 13.022], [7.597, 3.036, 5.993], [9.241, 5.176, 5.755], [3.369, 10.021, 9.357], [0.284, 4.315, 10.402], [7.322, 8.412, 9.909], [9.753, 3.099, 7.465], [7.274, 8.524, 11.537], [5.626, 4.54, 5.234], [3.855, 8.33, 7.548], [4.02, 8.399, 5.918], [4.667, 7.1, 5.182], [5.421, 1.825, 5.495], [1.115, 1.322, 7.674], [0.765, 7.276, 11.603], [2.792, 3.655, 7.509], [5.012, 0.698, 7.845], [2.661, 8.774, 8.571], [3.067, 4.83, 5.114], [1.681, 3.856, 14.263], [8.626, 5.834, 8.81], [3.899, 2.325, 18.366], [5.818, 2.992, 19.777], [2.254, 1.908, 23.826], [2.199, 5.538, 16.308], [4.209, 9.4, 19.686], [7.436, 5.75, 18.378], [7.504, 8.306, 23.399], [2.252, 5.719, 22.304], [0.503, 8.307, 23.402], [0.504, 3.055, 23.401], [7.504, 6.832, 22.011], [9.246, 0.259, 20.205], [0.503, 9.557, 21.817], [0.327, 5.354, 18.036], [0.504, 1.584, 22.011], [5.754, 7.161, 23.825], [0.504, 4.307, 21.818], [5.57, 6.6, 18.694], [9.251, 9.6, 23.772], [3.721, 7.572, 19.204], [2.216, 5.419, 20.013], [9.026, 6.848, 16.392], [9.252, 1.908, 23.825], [5.549, 1.978, 16.274], [4.004, 8.305, 23.402], [7.502, 1.583, 22.011], [5.862, 1.645, 18.119], [5.752, 5.719, 22.303], [4.135, 5.178, 18.141], [9.243, 2.98, 19.778], [5.705, 5.406, 20.282], [4.604, 9.959, 17.72], [2.253, 7.159, 23.827], [6.057, 8.285, 19.723], [5.752, 0.47, 22.3], [9.253, 7.159, 23.826], [5.71, 0.31, 20.108], [8.958, 8.415, 19.275], [4.001, 4.305, 21.82], [0.31, 9.456, 19.616], [7.503, 9.556, 21.815], [2.313, 6.49, 18.076], [4.001, 9.555, 21.818], [2.128, 2.841, 19.997], [2.251, 9.6, 23.775], [2.252, 0.47, 22.302], [0.503, 6.834, 22.012], [9.253, 0.471, 22.3], [5.753, 1.91, 23.826], [5.752, 4.351, 23.777], [7.553, 0.309, 18.022], [9.308, 5.525, 20.167], [7.503, 3.055, 23.402], [4.003, 1.583, 22.012], [2.345, 1.355, 16.396], [4.003, 6.832, 22.015], [7.501, 4.306, 21.818], [2.25, 4.35, 23.778], [7.527, 4.119, 19.662], [9.253, 5.72, 22.302], [7.498, 9.713, 19.714], [0.284, 0.176, 18.068], [7.533, 2.92, 17.942], [2.026, 1.458, 18.276], [3.933, 3.884, 19.744], [9.252, 4.349, 23.774], [2.304, 10.355, 19.844], [9.233, 1.723, 17.992], [5.754, 9.601, 23.774], [0.492, 4.07, 19.689], [9.328, 6.683, 18.352], [4.003, 3.055, 23.402], [2.462, 0.048, 11.646], [3.65, 3.436, 15.922], [7.221, 7.713, 15.034], [0.548, 2.807, 17.999], [4.925, 8.895, 15.006], [0.753, 0.481, 15.018], [0.132, 5.008, 15.615], [6.861, 3.279, 13.323], [3.158, 6.858, 14.471], [5.811, 7.695, 16.978], [2.992, 3.459, 11.901], [0.805, 7.786, 18.654], [6.901, 2.544, 11.032], [9.404, 1.811, 16.038], [1.588, 9.049, 13.407], [7.31, 1.56, 14.905], [8.656, 9.197, 9.423]]}, "notes_on_the_results": {"known_limit": "Where our DFT code holds a lanthanide's 4f shell in the core, it uses pslibrary's PAW files with an added f projector. That projector was set by agreement with VASP, so a repeat in VASP isn't wholly independent. "}, "run_times": ["melt and quench of 2 cells with the learned potential PET-MAD, 64 runs (161 atoms): 2,069 to 5,123 s each on 4 vCPUs (AMD EPYC, Intel Xeon).", "r²SCAN relaxation in our DFT code, 127 runs (161 atoms): 134 to 1,292 s each on 16 vCPUs (AMD EPYC, Intel Xeon).", "HSE06 single point in our DFT code, 4 runs (161 atoms): 418 to 782 s each on 16 vCPUs (AMD EPYC, Intel Xeon)."]}